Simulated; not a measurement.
{"formula": "LiNiPO4", "space_group": "Pnma", "property": "the electronic and static permittivities, Born charges and optical vibrations at Γ", "method": {"name": "the dielectric response, starting from the crystal as relaxed in revPBE+D3", "program": "our DFT code", "run_in": "revPBE+D3", "as_run": ["Our DFT code calculated the response to a field and the vibrations at Γ by perturbation theory in revPBE+D3, for the relaxed crystal, in its magnetic order."], "by_quantity": ["birefringence: revPBE+D3, of the electrons alone, at long wavelengths; in size", "refractive index: revPBE+D3, of the electrons alone, at long wavelengths"], "in_general": "Perturbation theory gives the electronic permittivity and, except in most magnets, the Born charges. Where it can't take the ground state's functional, another stands in. Harmonic vibrations give the ions' part. Against measurements, r²SCAN's electronic permittivity was typically 5% off (HSE06's 2%), at worst 31% high or 66% low, and the top frequency 3%. Across 120 crystals, r²SCAN's static permittivity was typically 4% off below 20, and 21% above. Our DFT code gives the electrons' response and force constants. A repeat uses VASP. Our own scripts take slopes where runs give only forces or Berry phases, impose symmetry and sum rules, find the modes, and apply Gonze and Lee's formulas."}, "notes": ["Our DFT code calculated the response to a field and the vibrations at Γ by perturbation theory in revPBE+D3, for the relaxed crystal, in its magnetic order."], "caution": "Some of these results are doubtful; see the notes after them.", "values": {"electronic_permittivity": 4.02, "static_permittivity": 8.3, "refractive_index": 2.005, "birefringence": 0.038, "lowest_optical_vibration_at_Γ_in_cm⁻¹": 112, "highest_vibration_at_Γ_without_the_longitudinal_shift_in_cm⁻¹": 1084, "highest_vibration_at_Γ_with_the_longitudinal_shift_in_cm⁻¹": 1126}, "structure": {"cell": {"a": 10.023, "b": 5.853, "c": 4.682}, "sites": [["Li", "4a", 0, 0, 0], ["Ni", "4c", 0.2256, 0.25, 0.485], ["P", "4c", 0.4072, 0.25, 0.9177], ["O", "4c", 0.0511, 0.25, 0.7078], ["O", "4c", 0.4043, 0.25, 0.245], ["O", "8d", 0.1653, 0.5395, 0.2747]], "relaxed_in": "revPBE+D3", "starting_structure": "a measured one from the Crystallography Open Database"}, "notes_on_the_results": {"notes": ["Electronic permittivity ε∞, with the ions held: 4.08 along a, 4.06 along b and 3.92 along c, with a mean of 4.02. Well below the gap and above the vibrations, the mean gives a refractive index of 2.005, and the birefringence is 0.038.", "Born charges in e, as means over directions: Li +1.14 (principal values +0.83, +1.19 and +1.38), Ni +2.14 (principal values +1.91, +2.23 and +2.29), P +3.46 (principal values +3.17, +3.45 and +3.75), O1 −1.70 (principal values −2.63, −1.32 and −1.15), O2 −1.67 (principal values −2.55, −1.35 and −1.10), O3 −1.68 (principal values −2.27, −1.71 and −1.08).", "Static permittivity, with the ions free and the cell held: 8.86 along a, 8.06 along b and 7.85 along c, with a mean of 8.25. Of the 4.24 that the ions add to the mean, 0.93 comes from the vibration at 267 cm⁻¹ (kinetic energy 39% Li, 27% Ni, 23% O and 12% P), 0.58 from that at 364 cm⁻¹ (59% Li and 30% O) and 0.57 from that at 227 cm⁻¹ (34% Li, 29% Ni, 25% O and 12% P). The polar vibrations' mean frequency, weighted by what each adds and taken over inverse squares, is 323 cm⁻¹. That leaves out those under 195 cm⁻¹, which together add only 0.09.", "Optical vibrations at Γ, without the longitudinal shift, run from 112 to 1084 cm⁻¹, and number 81. The lowest one's kinetic energy is 56% Ni, 33% O and 11% P, and the highest one's 56% O and 43% P. With the field that a long polar wave brings, the highest frequency in any direction is 1126 cm⁻¹."], "on_the_method": {"caveats": ["D3's coefficients change steeply with this crystal's size, which may have given it a false cell, energy, modulus or magnetic order."]}}, "run_times": {"this_calculation": ["Our DFT code, revPBE+D3 DFPT Γ-point phonons, permittivity and Born charges with their ground state (28 atoms, 60 k-points, 240-point k-mesh for the field's response in a reduced basis, spin-polarised): 11 min on 16 vCPUs (AMD EPYC)."]}}